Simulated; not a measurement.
{"formula": "C18H17N3O2", "space_group": "P-1", "property": "band gap", "method": {"name": "HSE06, without phonons or spin–orbit coupling, but for the values that name the coupling", "program": "dft", "known_error": ""}, "notes": ["Coordinates of k are in the reciprocal axes of the conventional cell."], "structure": {"cell": {"a": 9.073, "b": 9.4, "c": 10.033, "alpha": 104.61, "beta": 94.28, "gamma": 112.78}, "sites": [["C", "2i", -0.0131, 0.35, 0.1862], ["C", "2i", 0.0714, 0.8996, 0.2466], ["C", "2i", 0.0659, 0.5158, 0.2894], ["C", "2i", 0.0908, 0.0518, 0.325], ["C", "2i", 0.1132, 0.6489, 0.2214], ["C", "2i", 0.142, 0.8143, 0.3039], ["C", "2i", 0.1758, 0.7712, 0.8179], ["C", "2i", 0.1803, 0.1171, 0.4615], ["C", "2i", 0.2228, 0.9335, 0.8961], ["C", "2i", 0.2417, 0.4571, 0.1485], ["C", "2i", 0.2358, 0.8853, 0.4401], ["C", "2i", 0.2829, 0.729, 0.7407], ["C", "2i", 0.2547, 0.0365, 0.5201], ["C", "2i", 0.3039, 0.5154, 0.027], ["C", "2i", 0.3551, 0.3991, 0.2156], ["C", "2i", 0.3728, 0.0507, 0.8951], ["C", "2i", 0.4338, 0.8477, 0.7408], ["C", "2i", 0.4786, 1.0087, 0.8171], ["H", "2i", 0.0005, 0.8447, 0.1403], ["H", "2i", 0.0358, 0.1188, 0.2833], ["H", "2i", 0.0453, 0.5413, 0.3961], ["H", "2i", 0.0595, 0.6128, 0.111], ["H", "2i", 0.1394, 0.9658, 0.9556], ["H", "2i", 0.2481, 0.6037, 0.6806], ["H", "2i", 0.2291, 0.565, 0.9819], ["H", "2i", 0.2934, 0.8203, 0.4824], ["H", "2i", 0.3036, 0.4148, 0.9439], ["H", "2i", 0.3248, 0.0918, 0.6261], ["H", "2i", 0.3157, 0.3727, 0.3102], ["H", "2i", 0.3502, 0.2885, 0.1431], ["H", "2i", 0.4082, 0.1756, 0.9558], ["H", "2i", 0.4283, 0.6086, 0.0635], ["H", "2i", 0.4045, 0.8987, 0.1838], ["H", "2i", 0.48, 0.492, 0.2434], ["H", "2i", 0.5163, 0.8148, 0.6803], ["O", "2i", 0.137, 0.3479, 0.4895], ["O", "2i", 0.2547, 0.3211, 0.6715], ["N", "2i", 0.0798, 0.3214, 0.1028], ["N", "2i", 0.192, 0.2721, 0.5464], ["N", "2i", 0.2306, 0.5883, 0.2626]], "relaxed_in": "r²SCAN+rVV10", "starting_structure": "a measured one from the Crystallography Open Database"}, "values": {"band_gap_eV": 3.21, "gap_type": "indirect, but nearly direct", "valence_top_at": "zone-boundary point k = (0, 0, 0.5)", "conduction_bottom_at": "zone-boundary point k = (0.5, −0.5, 0.5)", "least_direct_gap_eV": 3.22, "least_direct_gap_at": "zone-boundary point k = (0, 0, 0.5)", "band_gap_with_spin_orbit_eV": 3.21}, "ground_state": {"method": "r²SCAN+rVV10", "program": "dft", "energy_above_hull_meV_per_atom": 288, "band_gap_eV": 2.28, "magnetic_order": "none"}, "notes_on_the_results": {"notes": ["Spin–orbit coupling doesn't change the gap in r²SCAN on this structure, and so is taken not to change HSE06's.", "The remaining notes are on the crystal's structure and ground state.", "Its volume ends 7% smaller than in the measured structure from which it began. The calculation leaves out thermal and zero-point expansion."]}, "run_times": {"this_property": ["HSE06 single point with band energies (80 atoms, 12 k-points, bands at 7 k-points): 39 s on 32 vCPUs (Intel Xeon).", "r²SCAN single point, 2 runs (80 atoms): 21 s (18 k-points) and 54 s (60 k-points) on 16 vCPUs (Intel Xeon).", "r²SCAN single point with band energies, 2 runs (80 atoms, 18 k-points): 38 s (bands at 70 k-points) and 77 s (bands at 46 k-points) on 16 vCPUs (Intel Xeon).", "r²SCAN+SOC single point with band energies (80 atoms, 18 k-points, with a search for the band edges over many further k-points): 52 s on 16 vCPUs (Intel Xeon).", "Together these used 85 vCPU-minutes.", "Of these, the runs added for a study of the band edges with spin–orbit coupling (methods run: r²SCAN, r²SCAN+SOC) used 65 vCPU-minutes.", "A calculation may also rest on runs that weren't added for it."]}}